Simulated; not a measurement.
{"property": "capture of carriers at a defect's level", "host": "Hf₀.₅Zr₀.₅O₂ in hafnia's polar orthorhombic form, with Hf and Zr in alternate (001) planes", "formula": "HfZrO4", "space_group": "Pc", "defect": "La on a site of Zr next to Sc on a site of Hf", "symbol": "La_Zr–Sc_Hf", "level": "(0/-1)", "series": ["Capture at the levels of La_Zr–Sc_Hf in Hf₀.₅Zr₀.₅O₂ in hafnia's polar orthorhombic form, with Hf and Zr in alternate (001) planes", "Capture at the (0/-1) level of La_Zr in Hf₀.₅Zr₀.₅O₂ in hafnia's polar orthorhombic form, with Hf and Zr in alternate (001) planes, alone and with a neighbouring defect", "Capture at the (0/-1) level of Sc_Hf in Hf₀.₅Zr₀.₅O₂ in hafnia's polar orthorhombic form, with Hf and Zr in alternate (001) planes, alone and with a neighbouring defect"], "method": "Every value is calculated by DFT, and not measured, in our plane-wave PAW DFT code. Each is under its method's name: the screened hybrid HSE06; DD-r²SCAN, which is r²SCAN with a share of 1/ε∞ = 0.205 of unscreened exact exchange; the middle-range hybrid HISS; or plain r²SCAN, whose gap is too narrow. The cell has 144 sites, on r²SCAN's lattice, with one mean-value k-point and smooth cutoffs centred on 510 eV (HSE06 and HISS) and 540 eV (DD-r²SCAN and r²SCAN). Each charge's start came from a search of many sites, shapes and spins in r²SCAN and HSE06, on an earlier build. HSE06 relaxed those starts. To find two states that a downhill path joins, one charge's structure is then given the other charge and relaxed. Each method relaxed both states at those spins, and followed each along the line through the minima, with closed shells kept unpolarised. Lower electronic states were searched for at both minima's structures, and not at the other points. The points take a looser SCF tolerance than the default, which moved a test's energy by under 0.2 meV. Where the carrier leaves its orbital on the defect, the difference of the two curves is extended as a straight line. Levels have Kumagai and Oba's correction (Phys. Rev. B 89, 195205), and count from that method's own band edges. The ions beyond the cell are added, as a second vibration that a point charge displaces, to the relaxation energies, Huang–Rhys factors, light, barriers and cross-sections. Cross-sections follow Alkauskas, Yan and Van de Walle (Phys. Rev. B 90, 075202), on each method's anharmonic curves. All take HSE06's electron–phonon coupling with the bands within 26 meV of the edge, uncorrected for the cell's charge, and a point charge's Sommerfeld factor at HSE06's harmonic mean mass. That analysis is by our own code. There is no spin–orbit coupling, dispersion term, vibrational entropy or narrowing of the gap by vibrations.", "lab_check": {"result": "This kind missed most of the marks that were set before it was compared with measurements. Only its levels passed. The figures are HSE06's, mostly for Si, Ge and GaN, and no gate oxide or silicon nitride was checked.", "levels": "Passed in HSE06 and DD-r²SCAN, and missed in the other two. 55 of 57 were found, and missed by 0.13 eV on average (10% of the gap), and by up to 0.67. DD-r²SCAN's missed by 0.13, HISS's by 0.18 and r²SCAN's by 0.28. Differences within a host missed by 0.14 eV, which is 90% of their mean size, though those over 0.2 eV had the right sign in 93% of pairs. The only three in oxides (Ga₂O₃ and ZnO) were all about 0.4 eV too shallow (34 to 71% of their depth). HSE06's gaps of GaN and AlN are 8% too narrow, and the other hybrids' 5 to 16% too wide. Oxides' gaps may be further off.", "relaxation_energies": "Missed. 20 were too large by 0.17 eV on average (53% of the measured mean), as an offset and not a factor, and the other hybrids' were larger still. In GaN about 0.07 eV of that comes from how the measured ones are defined. Changes within a host were good to 28%, and those over 0.1 eV had the right sign in 96% of pairs. Ten phonon energies were 37% too low, largely as they leave out the ions beyond the cell.", "light": "Missed. All 16 energies were too low, by 0.45 eV on average (17%; DD-r²SCAN's missed by 12% and HISS's by 11%) and by up to 1.3 in ZnO, though changes over 0.2 eV within a host all had the right sign. Ten widths in GaN were within 11% on average, but their order was unreliable.", "cross_sections": "Missed badly. 30 of 44 got a value. The 16 that release under three times their relaxation energy were off by a median factor of 10, and by up to 10⁵. The other 14 were off by a median factor of about 6,000, and by up to 10¹⁰ or more, nearly all too low, as were all 7 at attractive centres.", "barriers": "Missed. The cross-sections' own had a value for only 11, which missed by 0.02 eV on average, or as much as their size. Of the 16 classical barriers on the curves, 8 were under 0.1 eV, and the rest were 0.12 to 2.3 eV. So a high barrier or a small cross-section here doesn't show that the real capture is slow."}, "known_error": "A random sample, of 69 levels of 25 defects, was repeated in HSE06 in a cell about twice as large, at one k-point. In gaps over 2 eV the levels moved by 0.3% of the gap on average, the relaxation energies by 1.5% of their mean and the barriers by 5% of theirs. In narrower gaps those were 1.3%, 7% and 27%, the last mostly in a few cases. Cross-sections typically moved under twofold, but at worst by over 10⁵ (in Ge). By the later, fuller set of those repeats, about one in nine distances between the minima, and one in seven Huang–Rhys factors, moved by 10% or more. Searching 26 crossings in all coordinates changed their barriers by about 20% of their mean, and lowered 5 by over 0.1 eV. In a small cell, VASP's HSE06 repeated 172 sums of the two relaxation energies to 0.3% of their mean in the wider gaps, and to 0.5% in the narrower. In one more it ended in another electronic state, and was 55% higher. A barrier that rests on an extended curve is rough. Searching 61 defects again, with three times the random moves, found a lower state at 7 of their 183 stable charges (4%).", "definitions": "Q is the mass-weighted distance along the straight line from the higher charge's minimum (x = 0) to the lower's (x = 1). A charge's relaxation energy is its energy at the other's structure above its own minimum. Its phonon energy is from the cell's curvature along Q about that minimum, and its Huang–Rhys factor counts the phonons in its relaxation. A barrier on the curves is the least classical energy at which the two states meet, with the carrier at its band's edge. Tunnelling or a crossing off the line can make a real activation energy far lower, and a repulsive centre's field adds to it. Marcus's is (released − λ)²/4λ, for the mean relaxation energy λ, where the two are within twofold. A capture is inverted if it releases more than the final charge's relaxation energy. Light's energies are vertical ones, between the level and that band's edge. They're given where they lie in the gap and both charges keep the carrier on the defect, and don't show that it glows. A width is at half height, for a Gaussian. It takes one vibration along the line for all those in the cell, and so is narrower than they would give wherever soft and stiff ones both take part. A cross-section is for direct capture by many phonons alone, into one final structure, and is the coefficient over √(3kT/m), with the density-of-states mass. It leaves out capture through excited or hydrogen-like states, other vibrations, Auger capture and light, so a real one can be far larger. The carrier is taken to be in its band, though many oxides trap holes by themselves. A host's atom between the sites, with an empty site beside it, has sometimes just swung aside by about 1 Å, with its bonds whole. A small v is a vacancy.", "notes_with_values_in_HSE06_unless_they_name_another_method": ["In this host HSE06 traps a hole with no defect, about 0.35 eV from its band's edge. So a defect binds one only by as much as its level is deeper than that.", "Some of these results are doubtful; see the notes after them."], "band_gap_eV": {"HSE06": 5.62, "DD-r²SCAN": 6.33, "HISS": 6.49, "r²SCAN": 4.47}, "level_above_valence_band_eV": {"HSE06": 1.52, "DD-r²SCAN": 1.72, "HISS": 2.12, "r²SCAN": 0.51}, "distance_between_the_minima_u½Å": {"HSE06": 4.37, "DD-r²SCAN": 4.34, "HISS": 4.51, "r²SCAN": 4.44}, "longest_move_of_an_atom_Å": {"HSE06": 0.33, "DD-r²SCAN": 0.33, "HISS": 0.37, "r²SCAN": 0.35}, "part_of_each_relaxation_energy_from_ions_beyond_the_cell_eV": 0.29, "states": [{"charge": 0, "net_spin_μB": 0, "structure_in_HSE06": "One La lies on a 7-fold site of Zr, with 8 O at 2.31 to 2.83 Å. One Sc lies on a 7-fold site of Hf, with 7 O at 2.00 to 2.30 Å. Those two atoms are 3.75 Å apart. Of the host's other atoms, these have drawn together: O–O from 2.53 to 1.45 Å and Zr–O from 3.23 to 2.47 Å.", "relaxation_energy_eV": {"HSE06": 2.25, "DD-r²SCAN": 2.32, "HISS": 2.94, "r²SCAN": 1.16}, "phonon_energy_meV": {"HSE06": 54, "DD-r²SCAN": 53, "HISS": 55, "r²SCAN": 50}, "Huang_Rhys_factor": {"HSE06": 40.0, "DD-r²SCAN": 42.0, "HISS": 51.0, "r²SCAN": 21.0}}, {"charge": -1, "net_spin_μB": 1, "structure_in_HSE06": "One La lies on a 7-fold site of Zr, with 8 O at 2.30 to 2.93 Å. One Sc lies on a 7-fold site of Hf, with 7 O at 2.03 to 2.40 Å. Those two atoms are 3.74 Å apart.", "relaxation_is_a_rough_one_from_an_extended_curve_in": "HSE06, HISS and r²SCAN", "relaxation_energy_eV": {"HSE06": 4.13, "DD-r²SCAN": 4.25, "HISS": 4.55, "r²SCAN": 3.71}, "phonon_energy_meV": {"HSE06": 34, "DD-r²SCAN": 34, "HISS": 34, "r²SCAN": 29}, "Huang_Rhys_factor": {"HSE06": 120.0, "DD-r²SCAN": 120.0, "HISS": 130.0, "r²SCAN": 120.0}}], "electron_capture": {"reaction": "La_Zr–Sc_Hf(0) + e⁻ → La_Zr–Sc_Hf(-1)", "centre": "neutral", "energy_released_eV": {"HSE06": 4.1, "DD-r²SCAN": 4.61, "HISS": 4.37, "r²SCAN": 3.96}, "barrier_rests_on_an_extended_curve_in": "HSE06, DD-r²SCAN, HISS and r²SCAN", "barrier_on_the_curves_eV": {"HSE06": 0.0, "DD-r²SCAN": 0.01, "HISS": 0.0, "r²SCAN": "0.0 to 0.5, by where the extension begins"}, "Marcus's_barrier_eV": {"HSE06": 0.06, "DD-r²SCAN": 0.13, "HISS": 0.03}, "emitted_light_eV": {"DD-r²SCAN": 0.35}, "no_cross_section": "No usable electron–phonon coupling was obtained."}, "hole_capture": {"reaction": "La_Zr–Sc_Hf(-1) + h⁺ → La_Zr–Sc_Hf(0)", "centre": "attractive", "energy_released_eV": {"HSE06": 1.52, "DD-r²SCAN": 1.72, "HISS": 2.12, "r²SCAN": 0.51}, "Marcus's_barrier_eV": {"HSE06": 0.22, "DD-r²SCAN": 0.19, "HISS": 0.18}, "absorbed_light_that_frees_the_carrier_eV": {"DD-r²SCAN": 5.98}, "no_cross_section": "No usable electron–phonon coupling was obtained."}, "agreement_between_methods": {"the_level_lies": {"in the gap's lower half": "HSE06, DD-r²SCAN, HISS and r²SCAN"}, "the_lower_barrier_on_the_curves_is": {"the electron's": "HSE06, DD-r²SCAN and HISS"}, "the_electron's_capture_is": {"not inverted": "HSE06 and HISS", "inverted": "DD-r²SCAN and r²SCAN"}, "the_hole's_capture_is": {"not inverted": "HSE06, DD-r²SCAN, HISS and r²SCAN"}, "range_of_λ_among_the_hybrids_as_percent_of_its_mean": 16}, "atoms_in_HSE06": {"orbital_that_takes_the_carrier": "By Löwdin's projections at x = 0.5 and one k-point, which can make like atoms differ, it has 42% on O4 (mostly p) and 40% on O7 (mostly p), and 4% on the half of the atoms that is furthest from the defect.", "bonds_and_near_distances_that_change_most_Å_from_0_to_-1": ["O7–O4 1.449 → 2.088", "Zr2–O13 2.467 → 3.070", "Hf1–O7 2.443 → 2.166", "O4–La1 2.572 → 2.313", "O7–Zr2 2.356 → 2.180", "Zr1–O4 2.957 → 3.093"], "columns": "atom | place at x = 0, in Å from the defect's middle | move to x = 1, in Å | moments at x = 0 and 1, in μB | Bader charges likewise", "nearest_atoms": ["La1 | -0.05 1.27 1.38 | -0.02 0.06 0.01 | 0.00 0.05 | 2.21 2.20", "Sc1 | 0.05 -1.27 -1.38 | 0.04 0.01 0.07 | 0.00 0.00 | 2.16 2.17", "O1 | -0.75 0.50 -1.87 | 0.00 -0.01 -0.01 | 0.00 0.00 | -1.37 -1.38", "O2 | 1.23 -2.65 -2.42 | 0.00 0.02 -0.03 | 0.00 0.00 | -1.40 -1.39", "O3 | -1.47 -2.25 -2.49 | 0.01 0.00 0.00 | 0.00 0.00 | -1.39 -1.39", "O4 | 0.92 -0.96 0.55 | -0.19 0.27 0.04 | 0.00 0.51 | -0.75 -1.03", "O5 | -1.26 -2.26 0.06 | -0.01 -0.01 -0.01 | 0.00 0.00 | -1.38 -1.38", "O6 | 1.85 -0.15 -1.98 | 0.03 -0.01 0.02 | 0.00 0.00 | -1.37 -1.37", "O7 | 1.32 -2.32 0.23 | 0.10 -0.30 -0.07 | 0.00 0.36 | -0.77 -1.15", "O8 | 1.30 2.59 2.71 | 0.01 0.01 0.02 | 0.00 0.00 | -1.38 -1.38", "O9 | -2.04 0.37 0.56 | -0.03 0.02 0.00 | 0.00 0.00 | -1.36 -1.35", "O10 | -0.83 0.39 3.42 | 0.02 0.03 0.03 | 0.00 0.00 | -1.36 -1.37", "O11 | 1.50 2.57 0.02 | 0.01 0.01 0.01 | 0.00 0.00 | -1.38 -1.38", "O12 | -1.30 2.89 0.05 | -0.01 0.03 -0.01 | 0.00 0.00 | -1.39 -1.39", "Zr1 | -0.23 -3.55 1.42 | 0.03 0.00 -0.04 | 0.00 0.00 | 2.73 2.74", "Hf1 | 2.85 -3.58 -1.20 | -0.04 0.00 0.00 | 0.00 0.02 | 2.77 2.77", "Zr2 | 2.77 -1.09 1.63 | -0.20 -0.16 -0.21 | 0.00 -0.01 | 2.72 2.73", "O13 | 4.32 0.27 2.98 | 0.15 0.16 0.17 | 0.00 0.00 | -1.41 -1.39", "Zr3 | 2.46 -6.24 1.37 | -0.01 -0.01 0.00 | 0.00 0.00 | 2.75 2.74"]}, "curves_in_HSE06": {"columns": "x | Q in u½Å | the cell's energy in eV above its own minimum, of La_Zr–Sc_Hf(0) | of La_Zr–Sc_Hf(-1). Brackets mark a point that the curve leaves out, as one charge's electrons are changing their state there or before it, and a dash one that wasn't obtained.", "points": ["-0.49 | -2.14 | 2.661 | –", "-0.39 | -1.69 | 1.448 | –", "-0.27 | -1.19 | 0.630 | –", "-0.18 | -0.80 | 0.252 | (4.379)", "0.00 | 0.00 | 0.000 | (3.839)", "0.25 | 1.09 | 0.303 | 2.025", "0.50 | 2.19 | 0.934 | 0.794", "0.75 | 3.28 | 1.560 | 0.176", "1.00 | 4.37 | 1.968 | 0.000", "1.22 | 5.32 | (2.172) | 0.111", "1.51 | 6.61 | (2.461) | 0.563", "1.83 | 8.01 | (3.086) | 1.399", "2.15 | 9.39 | – | 2.681"]}, "host_crystal": {"primitive_cell_Å": ["0.0000 5.0511 0.0000", "-0.0077 0.0000 5.0781", "5.2654 0.0000 -0.0080"], "supercell_matrix": [[-2, 1, -1], [1, -2, -1], [-1, -2, 1]], "nearest_image_Å": 12.5, "means_over_directions_in_r²SCAN": {"optical_permittivity": 4.88, "static_permittivity": 23.6, "mean_longitudinal_optical_phonon_meV": 83}, "masses_of_one_band_and_valley_in_HSE06": {"electron": {"density_of_states": 1.8, "harmonic_mean": 1.8}, "hole": {"density_of_states": 2.5, "harmonic_mean": 1.7}}}, "notes_on_the_results": {"notes_with_values_in_HSE06_unless_they_name_another_method": ["At the other charge's structure La_Zr–Sc_Hf(0) has a lower electronic state than the one whose values are given: by 0.51 eV in HSE06 (net spin 0 μB), 0.62 eV in DD-r²SCAN (net spin 0 μB), 0.73 eV in HISS (net spin 2 μB) and 0.32 eV in r²SCAN (net spin 2 μB).", "La_Zr–Sc_Hf(-1) is never the lowest charge (a negative U), by at least 0.23 eV: 0 and -2 are equal at 1.29 eV from the valence band's edge.", "In r²SCAN the relaxation energy of La_Zr–Sc_Hf(0) is from a calculated point that the curves leave out, where the carrier has partly spread. The extended curve passes above it, at 1.39 eV, since the spreading lowers that point and the extension can overshoot."]}, "run_times": ["HSE06 relaxation and search for lower electronic states in our DFT code, 3 runs (144 atoms): 32 to 39 s each on one H100.", "HSE06 in our DFT code: both charges' relaxations, the points of both curves, and the searches for lower electronic states (144 atoms): 238 s on one H100.", "HSE06 relaxation of the perfect supercell, and band edges in the primitive cell, in our DFT code (144 atoms): 24 s on one H200.", "HSE06 electron–phonon couplings with the band edges in our DFT code (144 atoms): 71 s on one H100.", "DD-r²SCAN in our DFT code: both charges' relaxations, the points of both curves, and the searches for lower electronic states (144 atoms): 313 s on one H100.", "DD-r²SCAN relaxation of the perfect supercell, and band edges in the primitive cell, in our DFT code (144 atoms): 24 s on one H200.", "HISS in our DFT code: both charges' relaxations, the points of both curves, and the searches for lower electronic states (144 atoms): 327 s on one H100.", "HISS relaxation of the perfect supercell, and band edges in the primitive cell, in our DFT code (144 atoms): 34 s on one H200.", "r²SCAN in our DFT code: both charges' relaxations, the points of both curves, and the searches for lower electronic states (144 atoms): 1,056 s on 32 vCPUs (Intel Xeon 6975P-C).", "r²SCAN relaxation of the perfect supercell, and band edges in the primitive cell, in our DFT code (144 atoms): 17 s on 32 vCPUs (AMD EPYC)."]}